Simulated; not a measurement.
{"fragment": "MoO2(HBr)(NH)Br", "formula": "MoH2NO2Br2", "face": "β-Mo₂N(001)", "about": "Part of a network of reactions for the thermal atomic layer deposition of Mo2N on itself. The slab was cut from the crystal at rev-vdW-DF2's lattice (a = 4.244, c = 7.987 Å), and is 10.3 Å thick, with its lowest 67% of atoms held and Mo and N outermost. In rev-vdW-DF2 it had the lowest surface energy of 12 endings with the film's own formula, of 8 low-index faces that aren't polar, each in its smallest cell. In rev-vdW-DF2's tests of this slab with Cl, CO and an adatom, a finer k-mesh than the energies' moved an energy of adsorption by up to 0.03 eV (1.3%), a wider cell (where the site was the same) by 0.01 eV (0.4%), and more held layers by 0.01 eV (0.6%), where the percentages are of those energies' mean size. In rev-vdW-DF2 3.5% of the bulk crystal's phonon modes are imaginary, down to 125i cm⁻¹, so it may distort, though this slab didn't. By that functional's static energies this ending would take up more N wherever the film is stable, so a lone fragment here binds to a face that would probably be partly covered. Vibrations are taken on a rigid slab, so by the reduced mass the stretch of a bond to one of its N, other than H's, can be a quarter or more too low. The film is taken to be this form of the crystal, though it may grow in another, or be amorphous.", "method": "Plane-wave PAW DFT. rev-vdW-DF2 made the structures and vibrations, from starts that learned potentials proposed, and r²SCAN+rVV10, optB88-vdW and RPBE are single points on those structures. optB88-vdW is close kin to rev-vdW-DF2, so their agreement shows little, and RPBE has no dispersion, so it binds large fragments too weakly. A star marks what is adsorbed. Each fragment is alone in its cell on a clean face, where a film that grows is crowded and rough. Energies are electronic, with no zero-point energy unless they say so. The slab is Mo72N36, with its lowest 72 atoms held, in a cell of 1.08 nm² by 27.5 Å, with a dipole correction. Its k-mesh is 2×2 shifted for structures and 3×3 shifted for energies, which are extrapolated from a Gaussian smearing of 0.2 eV. Each energy had a search for lower electronic states. rev-vdW-DF2's also tested for a magnet, and the other methods have spin only where it found one. Free molecules and solids were relaxed in rev-vdW-DF2 too, in cells and meshes of their own, and each method has one cutoff for them and the slab. Atoms count as bonded within 1.22 times the sum of their covalent radii plus 0.1 Å, and hollows of different stacking aren't told apart. Wavenumbers are with the slab held still, so by the reduced mass the stretch of a bond to one of its atoms is too low, by up to about half where that atom is much the lighter.", "search": "The learned potential PET-MAD relaxed 112 starts, which were made by docking it at random sites. It then tried 96 changes to the lowest. Another learned potential relaxed 144 more starts. DFT relaxed 3 of the proposed structures. Its state came from none of those searches' starts, but from a second search or a saddle's descent.", "known_errors": ["Against 9 binding energies of H, O and small molecules on Ru, Rh and Ir, derived from measurements, the mean absolute error was 0.33 eV (29% of the mean size) in rev-vdW-DF2, 0.49 (43%) in r²SCAN+rVV10, 0.33 (29%) in optB88-vdW and 0.29 (25%) in RPBE. In rev-vdW-DF2, all of them were too strong. RPBE's error is mostly that of NH₃ and two alkanes, which it binds too weakly or not at all. In rev-vdW-DF2, 7 differences between them of over 0.2 eV (0.61 on average) were 25% off, and 100% had the right sign. So rev-vdW-DF2 missed our pass mark (0.2 eV and 25%, with differences under 50% off and 85% right in sign). Trends between faces are barely tested. No measured case had a halogen, a precursor or a large ligand, or was on Mo or a compound.", "In all 26 whole reactions that were checked against tabulated enthalpies (of metal halides, carbonyls and RuO₄), all four methods put the way from the gaseous precursor to the film too far uphill, by a mean 1.6 to 1.9 eV a molecule (47% to 57% of the mean size). Their spread doesn't show this error, and how it's shared among the steps is unknown.", "A random 75 early fragments were searched again, about three times as hard and from another seed. In rev-vdW-DF2 that found a state over 0.1 eV lower (3% of a mean formation energy) in 6 of them, by at most 0.8 eV. The larger ones among them had had about 50 to 65 starts on PET-MAD, where later ones have 112."], "first_starts_that_became_something_else_on_PET-MAD": {"MoO2(NH)Br* + Br* + H*": 43, "MoO2(NH)* + 2 Br* + H*": 21, "MoO(NH)(OH)Br* + Br*": 12, "MoO2(NH)Br2* + H*": 12, "others": 21}, "formation_energy_eV": {"reaction": "Mo(solid) + 2 HBr(g) + NH3(g) + 2 H2O(g) → MoO2(HBr)(NH)Br* + 3.5 H2(g)", "rev-vdW-DF2": -5.07, "r²SCAN+rVV10": -5.48, "optB88-vdW": -5.47, "RPBE": -3.08, "range": "2.40 eV, 50% of their mean size (0.41 eV without RPBE)", "signs": "agree"}, "in_rev-vdW-DF2": {"bonded": "Mo to 4 Mo; Br to 1 Mo; N to 1 Mo; O to 1 Mo (×2)", "bonds_to_the_slab_Å": {"Mo1–Mo(s)": [2.72, 2.73, 2.73, 3.04], "Br4–Mo(s)": [2.6], "N5–Mo(s)": [1.96], "O7–Mo(s)": [1.98], "O8–Mo(s)": [1.91]}, "own_bonds_Å": {"Mo1–Br2": 2.92, "Br2–H3": 1.44, "Mo1–Br4": 2.78, "Mo1–N5": 1.97, "N5–H6": 1.02, "Mo1–O7": 1.87, "Mo1–O8": 1.96}, "bader_charge_e": -1.67, "bader_charges_e": {"Mo1": 1.52, "Br2": -0.1, "H3": 0.18, "Br4": -0.52, "N5": -1.17, "H6": 0.36, "O7": -0.96, "O8": -0.99}, "work_function_eV": {"clean": 4.15, "with_it": 4.15}, "d_band_centre_of_the_bonded_atoms_when_clean_eV": -0.3, "largest_move_of_a_slab_atom_Å": 0.19, "wavenumbers_cm-1": "24 32 72 75 84 130 141 157 186 228 242 255 292 310 407 433 499 511 627 648 675 790 2428 3402", "poses_and_their_eV_above_it_on_the_structures_mesh": [["Mo to 4 Mo; Br to 1 Mo; N to 1 Mo; O to 1 Mo (×2)", 0.0], ["Mo to 4 Mo; Br to 1 Mo; N to 1 Mo; O to 1 Mo (×2)", 0.1]], "structure_Å": "Mo1 0.00 0.00 1.71; Br2 0.43 0.29 4.58; H3 1.35 1.26 4.05; Br4 -1.91 -1.94 2.28; N5 -1.56 1.20 1.87; H6 -2.23 1.46 2.59; O7 1.34 1.30 1.72; O8 1.20 -1.55 1.81; Mo(s) 1.35 1.34 -0.26; Mo(s) -1.62 -1.62 -0.29; Mo(s) 1.30 -1.59 -0.10; Mo(s) -1.57 1.30 -0.09"}, "doubts": ["Some of these results are doubtful; see the notes after them."], "notes_on_the_results": {"doubts": ["In DFT 1 of its 3 starts didn't stay whole, and the lowest of those became MoO2(NH2)Br* + Br*, so this minimum may be a high and short-lived one, whose energy is no guide to how strongly the face binds it."]}, "run_times": ["a search for a fragment's poses with the learned potential PET-MAD (116 atoms): 2,524 s on 16 vCPUs (Intel Xeon).", "relaxations with a learned potential, and not DFT (116 atoms): 40 s on one shared H100.", "rev-vdW-DF2 relaxation of a slab, 4 runs (108 to 116 atoms): 56 to 679 s each on 16 vCPUs (AMD EPYC, Intel Xeon).", "rev-vdW-DF2 single point on a slab, with a search for lower electronic states, 3 runs (108 to 116 atoms): 31 to 1,487 s each on 16 vCPUs (AMD EPYC, Intel Xeon).", "r²SCAN+rVV10 single point on a slab, with a search for lower electronic states, 2 runs (108 to 116 atoms): 227 to 643 s each on 16 vCPUs (AMD EPYC, Intel Xeon).", "optB88-vdW single point on a slab, with a search for lower electronic states, 2 runs (108 to 116 atoms): 95 to 125 s each on 16 vCPUs (Intel Xeon).", "RPBE single point on a slab, with a search for lower electronic states, 2 runs (108 to 116 atoms): 122 to 289 s each on 16 vCPUs (Intel Xeon).", "rev-vdW-DF2 force constants of an adsorbate by finite differences in the DFT code, 2 runs (116 atoms): 716 to 1,116 s each on 16 vCPUs (AMD EPYC, Intel Xeon)."]}